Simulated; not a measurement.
{"series": "Core levels after a step on bare Rh(111): first L is adsorbed alone; and in this step it breaks at its C–H bond", "what_changes": "the ligand L", "about": "These values are gathered from the members' own records, and the series may have further members that aren't given here. A pair of members is compared in the methods that have both. The methods disagree on it if two put it in opposite orders, each by more than any stated margin, and it's otherwise too close to tell if one is within that margin. Signs are counted likewise. A percentage is null where the mean size is within the margin. Agreement between methods doesn't show that they're right.", "quantities": [{"quantity": "C 1s binding energy from the Fermi level, in eV", "methods_and_checks": ["Plane-wave PAW DFT in VASP 6.6.1, as the difference of total energies with and without a core hole, corrected on a surface for the hole's periodic images. Each functional takes the same structure, which r²SCAN+rVV10 in our DFT code relaxed, mostly from a learned potential's proposal. Each element's binding energies are tied to one measured line, so the functionals' agreement on their size shows little, and it's their changes between members that test them. The runs have a frozen core, and on our test molecules r²SCAN's 2p shifts of Al, Si, P and S were on average 6 to 7% larger than all-electron PySCF's, by up to 0.6 eV, and some metals' were off by as large a share or more. A small shift whose initial- and final-state parts nearly cancel can be off by a larger one. A member with unlike atoms of an element gives the sort that its note names. Unless the quantity names an element, that atom can be of another element from one member to the next, as the one that binds comes first. Outside metals each face has its own zero, its vacuum level, so a change of binding energy between faces includes that of their potentials, and spectra wouldn't show it as it stands. Members can differ in their site and coverage, and their own records have the known errors."], "members": [{"member": "Cp", "note": "1s of C in C5H4, bonded to 2 C, and to 3 Rh of the surface; its sort is unchecked against measurements", "r²SCAN": 283.78, "RPBE": 283.83, "PBEsol": 284.01}, {"member": "Et", "note": "1s of C in C2H4, bonded to 2 H and C, and to Rh of the surface", "r²SCAN": 283.75, "RPBE": 283.76, "PBEsol": 283.77}, {"member": "Me", "note": "1s of C in CH2, bonded to 2 H, and to 3 Rh of the surface", "r²SCAN": 283.62, "RPBE": 283.72, "PBEsol": 283.84}, {"member": "NMe₂", "note": "1s of C in C2H5N, bonded to 2 H and N, and to Rh of the surface; its sort is unchecked against measurements", "r²SCAN": 284.01, "RPBE": 284.08, "PBEsol": 284.15}, {"member": "OMe", "note": "1s of C in CH2O, bonded to 2 H and O, and to Rh of the surface", "r²SCAN": 284.43, "RPBE": 284.49, "PBEsol": 284.54}], "agreement": {"margin": 0.1, "all methods": {"on_each_member's_sign": {"agree": 5, "disagree": 0}, "on_each_pair's_order": {"agree": 8, "disagree": 0, "too_close_to_tell": 2}}, "RPBE against r²SCAN": {"on_each_member's_sign": {"agree": 5, "disagree": 0}, "on_each_pair's_order": {"agree": 8, "disagree": 0, "too_close_to_tell": 2}, "mean_difference": 0.058, "mean_absolute_difference_as_percent_of_the_mean_size": 0.0, "mean_absolute_difference_in_changes_between_members_as_percent_of_their_mean_size": 10.6}, "PBEsol against r²SCAN": {"on_each_member's_sign": {"agree": 5, "disagree": 0}, "on_each_pair's_order": {"agree": 8, "disagree": 0, "too_close_to_tell": 2}, "mean_difference": 0.144, "mean_absolute_difference_as_percent_of_the_mean_size": 0.1, "mean_absolute_difference_in_changes_between_members_as_percent_of_their_mean_size": 28.2}}}, {"quantity": "shift from the substrate's own line, of a surface atom that the species has changed, in eV", "methods_and_checks": ["Plane-wave PAW DFT in VASP 6.6.1, as the difference of total energies with and without a core hole, corrected on a surface for the hole's periodic images. Each functional takes the same structure, which r²SCAN+rVV10 in our DFT code relaxed, mostly from a learned potential's proposal. Each element's binding energies are tied to one measured line, so the functionals' agreement on their size shows little, and it's their changes between members that test them. The runs have a frozen core, and on our test molecules r²SCAN's 2p shifts of Al, Si, P and S were on average 6 to 7% larger than all-electron PySCF's, by up to 0.6 eV, and some metals' were off by as large a share or more. A small shift whose initial- and final-state parts nearly cancel can be off by a larger one. A member with unlike atoms of an element gives the sort that its note names. Unless the quantity names an element, that atom can be of another element from one member to the next, as the one that binds comes first. Outside metals each face has its own zero, its vacuum level, so a change of binding energy between faces includes that of their potentials, and spectra wouldn't show it as it stands. Members can differ in their site and coverage, and their own records have the known errors."], "members": [{"member": "Cp", "note": "3d5/2 of surface Rh bonded to H and 9 Rh, and to C of the species; its sort is unchecked against measurements", "r²SCAN": 0.04, "RPBE": -0.01, "PBEsol": -0.05}, {"member": "Et", "note": "3d5/2 of surface Rh bonded to 9 Rh, and to 2 C of the species", "r²SCAN": 0.03, "RPBE": -0.01, "PBEsol": -0.04}, {"member": "Me", "note": "3d5/2 of surface Rh bonded to H and 9 Rh, and to C of the species", "r²SCAN": -0.08, "RPBE": -0.1, "PBEsol": -0.13}, {"member": "NMe₂", "note": "3d5/2 of surface Rh bonded to H and 9 Rh, and to C of the species; its sort is unchecked against measurements", "r²SCAN": 0.0, "RPBE": -0.03, "PBEsol": -0.07}, {"member": "OMe", "note": "3d5/2 of surface Rh bonded to H and 9 Rh, and to C of the species", "r²SCAN": -0.14, "RPBE": -0.16, "PBEsol": -0.19}], "agreement": {"margin": 0.1, "all methods": {"on_each_member's_sign": {"agree": 1, "disagree": 0, "too_close_to_tell": 4}, "on_each_pair's_order": {"agree": 3, "disagree": 0, "too_close_to_tell": 7}}, "RPBE against r²SCAN": {"on_each_member's_sign": {"agree": 1, "disagree": 0, "too_close_to_tell": 4}, "on_each_pair's_order": {"agree": 3, "disagree": 0, "too_close_to_tell": 7}, "mean_difference": -0.032, "mean_absolute_difference_as_percent_of_the_mean_size": null, "mean_absolute_difference_in_changes_between_members_as_percent_of_their_mean_size": null}, "PBEsol against r²SCAN": {"on_each_member's_sign": {"agree": 1, "disagree": 0, "too_close_to_tell": 4}, "on_each_pair's_order": {"agree": 3, "disagree": 0, "too_close_to_tell": 7}, "mean_difference": -0.066, "mean_absolute_difference_as_percent_of_the_mean_size": null, "mean_absolute_difference_in_changes_between_members_as_percent_of_their_mean_size": null}}}]}